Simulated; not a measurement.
{"formula": "Sr2CaBN3", "space_group": "P4/mmm", "property": "lattice thermal conductivity", "of": {"temperature_K": 300}, "method": {"name": "the phonons' Boltzmann equation with three-phonon, four-phonon and isotope scattering, and wave-like tunnelling between branches, on forces from r²SCAN", "program": "The DFT code, phono3py 4.13 and FourPhonon 1.3, with our own scripts for the force constants", "known_error": "In our tests near 300 K, some in PBEsol, crystals that were too anharmonic for this method or had imaginary modes came out at 0.3 to 4 times the measured value."}, "notes": ["Sr and Ca are ordered here on sites with like surroundings, over which a real sample may mix them at random. The conductivity is the ordered model's. Scattering by disorder is left out, so the disordered alloy's may be several times lower, above all where it mixes unlike masses.", "An element's sites are numbered in the order in which the structure lists them.", "Wavevectors q are in the reciprocal axes of the conventional cell.", "The remaining notes are on the crystal's structure and ground state.", "The gap in r²SCAN is typically 20 to 30% too narrow, by our tests."], "caution": "Some of these results are doubtful; see the notes after them.", "structure": {"cell": {"a": 3.716, "c": 8.379}, "sites": [["Sr", "2g", 0, 0, 0.2849], ["Ca", "1c", 0.5, 0.5, 0], ["B", "1d", 0.5, 0.5, 0.5], ["N", "1a", 0, 0, 0], ["N", "2h", 0.5, 0.5, 0.3392]], "relaxed_in": "r²SCAN", "starting_structure": "a calculated one, made by putting other elements into a structure from the Materials Project or the Crystallography Open Database and relaxing it with the learned potential PET-OMat"}, "values": {"conductivity_W_per_m_K": null}, "ground_state": {"method": "r²SCAN", "program": "dft", "energy_above_hull_meV_per_atom": 18, "magnetic_order": "none"}, "notes_on_the_results": {"notes": ["The conductivity isn't settled, since the calculation gives its phonons a mean width of 15.1% of their frequencies, counting none as over 100%, which is too wide for the method, whose limit is 8%. That width may be the method's error, since the crystal has stiff bonds, with phonons up to 1750 cm⁻¹, and where such bonds swing, as in a molecular ion, this method can overstate four-phonon scattering. Without four-phonon scattering, whose calculated rates are unsure once they are so high, the mean width would be 4.6%. The fitted force constants give no imaginary phonon.", "The solution itself came to 1.63 W/(m K), as a mean over directions. That and the figures below may be far off, and count as no values. In our tests, crystals that were too anharmonic mostly came out at 0.4 to 0.9 times their measured conductivities, but CuI at 4 times. The force constants were fitted to the forces in 98 randomly displaced supercells, with Born charges found by perturbation theory with r²SCAN.", "By direction, the solution came to 1.75 W/(m K) in the plane of a and b, and 1.41 along c.", "The heat capacity is 1.98 MJ/(m³ K). In displacements as large as classical thermal motion's, the cubic forces are 17% of the harmonic ones. The strongest bonds set that figure, which says little of a loosely held atom. Over all the modes, most of which carry little heat, the phonons' widths are on average 15.1% of their frequencies, and would be 4.6% without four-phonon scattering. Four-phonon collisions make 41% of the scattering of those that carry the heat.", "Half of the heat is carried by phonons below 110 cm⁻¹, and nine tenths below 347, in a spectrum that reaches 1750 and whose widest gap runs from 1028 to 1654. Half is carried by free paths of over 2.3 nm, in modes that hold 5.6% of the heat capacity. Half is carried by phonons that are faster than 2.5 km/s, and half by those that live longer than 0.81 ps. These medians follow whichever modes still carry the heat, so more scattering can raise them.", "By frequency, in steps of 100 cm⁻¹ from zero, the shares of the heat are 42, 29, 11, 9, 1 and 6%. By branch, counted from the lowest at each wavevector, the first 6 carry 19, 12, 9, 11, 2 and 6%, and the other 15 together 40%.", "These are the 8 modes with the largest shares of the heat on this mesh of 1,575 wavevectors, each with its number of equivalent wavevectors, its frequency, speed and lifetime, and their joint share: branch 1 at q = (1/15, 0, 0), ×4, 11 cm⁻¹, 2.2 km/s, 87 ps, 6.2%; branch 3 at q = (1/15, 0, 0), ×4, 37 cm⁻¹, 6.2 km/s, 3.1 ps, 1.8%; branch 3 at q = (1/15, 0, 1/7), ×8, 43 cm⁻¹, 5.1 km/s, 2.8 ps, 1.8%; branch 3 at q = (0, 0, 1/7), ×2, 30 cm⁻¹, 5.2 km/s, 8.8 ps, 1.6%; branch 1 at q = (1/15, 1/15, 0), ×4, 17 cm⁻¹, 2.5 km/s, 20 ps, 1.6%; branch 1 at q = (0, 0, 1/7), ×2, 10 cm⁻¹, 1.6 km/s, 57 ps, 1.0%; branch 2 at q = (0, 0, 1/7), ×2, 10 cm⁻¹, 1.6 km/s, 57 ps, 1.0%; branch 1 at q = (2/15, 0, 0), ×4, 26 cm⁻¹, 2.7 km/s, 11 ps, 0.9%. The modes nearest Γ also stand for the longer waves that the mesh misses, so their shares, and those of the lowest frequencies, depend on the mesh. The four-phonon rates are sampled at random, so the lifetime and share of a mode that is scattered mostly that way can be far off.", "It would be 99% higher without four-phonon scattering, the same with one isotope of each element, and 1% lower by relaxation times, which treat every collision as resisting the flow. The rise without four-phonon scattering is more than those collisions' share suggests, partly since it rests on modes with little other scattering, which are sampled coarsely. Tunnelling between modes gives 28% of it, or 0.46 W/(m K), which is left out of the shares of the heat above. Our own correction for the longest sound waves, which phono3py's mesh samples poorly, gives 5% of the conductivity. In grains of 100 nm, whose walls scatter every phonon, it is 1.52 W/(m K), or 93% as much. That includes 0.46 W/(m K) of tunnelling, which was calculated again with the walls' scattering added to the modes' widths. Of the heat in those grains, tunnelling aside, half is carried below 117 cm⁻¹ and nine tenths below 358, and the lowest three branches carry 36%. With tunnelling, the conductivity within such a grain is 1.61 W/(m K) along a, 1.61 along b and 1.33 along c. Tunnelling isn't calculated again for the mean values without four-phonon scattering and with one isotope of each element, but is held at 0.46 W/(m K).", "By the fitted force constants, the lowest optical mode at Γ is 44 cm⁻¹, moving the atoms mostly perpendicular to c, with 88% of its kinetic energy on N (88% on N1) and 11% on Ca; and the lowest mode of the waves that double the cell, at Z, is 23 cm⁻¹, moving the atoms mostly perpendicular to c, with 68% of its kinetic energy on Sr, 19% on Ca and 14% on N (12% on N2). Under 40 cm⁻¹ the fit can be off by tens of cm⁻¹, and can hide a weak instability. A mode can be low because its atoms are heavy, so these shares needn't show which atom is held most loosely.", "At 300 K its phonons are strongly damped. Heat then also shifts their frequencies, which is left out, and can change the value by a third or more. The widths and the four-phonon share may be too high, and the conductivity too low, since the crystal has stiff bonds, with phonons up to 1750 cm⁻¹, and where such bonds swing, as in a molecular ion, this method can overstate four-phonon scattering.", "A separate calculation of its harmonic spectrum, by frozen waves, found no imaginary mode at its own wavevectors."]}, "run_times": {"this_property": ["Drawing of randomly displaced supercells: 1 s on 4 vCPUs (AMD EPYC).", "r²SCAN single point, 88 runs: from 10 s (21 atoms, 20 k-points) to 36 s (35 atoms, 10 k-points) on 4 vCPUs, summing to 27 min.", "r²SCAN single point, 14 runs: from 7 s (21 atoms, 45 k-points) to 15 s (35 atoms, 36 k-points) on 16 vCPUs (AMD EPYC), summing to 2.4 min.", "r²SCAN DFPT permittivity and Born charges with their ground state (7 atoms, 196 k-points, further k-points of its own for the field's response): 12 s on 16 vCPUs (AMD EPYC).", "phono3py and FourPhonon, phonon Boltzmann transport with three-phonon scattering and randomly sampled four-phonon processes, after a fit of force constants to given forces (7 atoms, 1,575 three-phonon q-points): 2.8 min on 16 vCPUs (AMD EPYC).", "Together these used 3.2 vCPU-hours."]}}